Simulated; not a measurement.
{"formula": "TlAgZrF6", "space_group": "P312", "property": "electric field gradients and quadrupole couplings", "method": {"name": "r²SCAN", "program": "dft", "known_error": "In our tests on 74 crystals, 83 quadrupole couplings of various elements lay typically 10% from the measured ones, and within 25% four times in five, though small ones can be far off."}, "notes": ["The gradients are for atoms at rest. Vzz is the tensor's principal value of largest size. A coupling is the size of eQVzz/h, for the isotope's tabulated quadrupole moment Q (Stone, IAEA, INDC(NDS)-0833, 2021).", "Spin–orbit coupling is left out, which can move the gradients at and beside Tl. In our tests it moved some heavy elements' by next to nothing, and Bi's in Bi₂Se₃ by over half.", "We haven't compared a gradient at Tl with measurement, so the known error doesn't cover it.", "The remaining notes are on the crystal's structure and ground state.", "r²SCAN puts Cu's and Ag's filled d levels too high, so such a compound's gap is typically 1 to 2 eV too narrow, and can close.", "With spin–orbit coupling a gap in r²SCAN is usually too narrow, so it needn't be nearer the real one than the gap without."], "values": {"sites": {"Tl": {"Vzz_1e21_V_per_m2": 1.21, "asymmetry": 0.02}, "Ag": {"Vzz_1e21_V_per_m2": 3.6, "asymmetry": 0.01}, "Zr": {"Vzz_1e21_V_per_m2": 2.53, "asymmetry": 0.0, "Vzz_axis": "along c", "isotope": "91Zr", "quadrupole_coupling_size_MHz": 10.8, "highest_NQR_line_MHz": 3.23}, "F": {"Vzz_1e21_V_per_m2": -2.41, "asymmetry": 0.59}}}, "structure": {"cell": {"a": 6.137, "c": 5.402}, "sites": [["Tl", "1a", 0, 0, 0], ["Ag", "1d", "1/3", "2/3", 0.5], ["Zr", "1f", "2/3", "1/3", 0.5], ["F", "6l", 0.4016, 0.0535, 0.7095]], "relaxed_in": "r²SCAN", "starting_structure": "a calculated one from the Alexandria database"}, "ground_state": {"method": "r²SCAN", "program": "dft", "energy_above_hull_meV_per_atom": 59, "magnetic_order": "none"}, "notes_on_the_results": {"notes": ["The remaining notes are on the crystal's structure and ground state.", "The crystal's relaxation began in space group C2 with 9 atoms in the primitive cell, and ended within 0.03 Å of the higher symmetry of space group P312."]}, "run_times": {"this_property": ["r²SCAN single point with electric field gradients (9 atoms, 216 k-points): 10 s on 4 vCPUs (AMD EPYC)."]}}